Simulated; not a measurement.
{"formula": "Bi2HfS5", "space_group": "Cmcm", "property": "orbital make-up of the electronic states", "method": {"name": "r²SCAN+rVV10, with Löwdin's projections of the states", "program": "our DFT code", "known_error": "In our tests on 61 crystals, our DFT code and VASP agreed within 0.05 eV on a centre and 1 point on a share nine times in ten, but another choice of orbitals often changes a share by 10 to 60% of itself, and typically moves a centre by 0.1 eV, or by 0.3 for an early metal's d and 0.7 for a metal's p."}, "notes": ["Our DFT code projects the states on free atoms' orbitals, made orthogonal by Löwdin's method, and our own script averages over energy, so counts and shares are approximate.", "A shell's centre is the mean energy of the middle 80% of its filled states, over all its element's atoms, and its marks are the means around their 10% and 90% points. Its count includes its share of the bonds, so a formally empty shell has one too.", "Energies are from the valence-band top, and states are counted down to −17 eV. A shell may have gaps between its marks, so its centre is a mean and needn't be a level. Weight in a distant band can pull a mark far out, and the centre too.", "The shares of the highest filled and the lowest empty state are means over any states that are degenerate with them. Those within 0.3 eV can differ, since a flatter band nearby can outweigh that state.", "The rest of the states lies in shells that aren't named, such as most elements' outer s, or in no orbital, as between the atoms. Most metals' empty p shells aren't projected on, so their neighbours' counts and shares take in part of that weight.", "These states are calculated without spin–orbit coupling, which would split Bi 6p and Hf 5d.", "The remaining notes are on the crystal's structure and ground state.", "Without spin–orbit coupling, the gap in r²SCAN+rVV10 of a compound of Pb, Bi or Po can be far wider than the real one, as it is in PbTe and Bi₂Te₃.", "With spin–orbit coupling a gap in r²SCAN+rVV10 is usually too narrow, so it needn't be nearer the real one than the gap without."], "structure": {"cell": {"a": 5.279, "b": 13.301, "c": 12.758}, "sites": [["Bi", "8f", 0, 0.1443, 0.0615], ["Hf", "4c", 0, 0.8053, 0.25], ["S", "4c", 0, 0.2737, 0.25], ["S", "8f", 0, 0.0532, 0.6231], ["S", "8f", 0, 0.3085, 0.5883]], "relaxed_in": "r²SCAN+rVV10", "starting_structure": "a calculated one from the Alexandria database"}, "values": {"filled_shells": {"Bi 6s": {"electrons_per_atom": 1.9, "centre_eV": -10.1, "lower_mark_eV": -13.9, "upper_mark_eV": -2.4}, "Bi 6p": {"electrons_per_atom": 2.1, "centre_eV": null, "lower_mark_eV": null, "upper_mark_eV": -2.0}, "Hf 5d": {"electrons_per_atom": 2.6, "centre_eV": null, "lower_mark_eV": null, "upper_mark_eV": -1.3}, "S 3p": {"electrons_per_atom": 4.7, "centre_eV": -2.53, "lower_mark_eV": -4.9, "upper_mark_eV": -0.9}}, "shares_within_0.3_eV_of_the_valence_band_top_percent": {"S 3p": 79, "Bi 6s": 10, "Bi 6p": 4, "Hf 5d": 4, "the rest": 2}, "shares_within_0.3_eV_of_the_conduction_band_bottom_percent": {"Hf 5d": 45, "Bi 6p": 37, "S 3p": 8, "the rest": 10}, "shares_of_the_highest_filled_state_percent": {"S 3p": 74, "Bi 6s": 13, "Hf 5d": 6, "Bi 6p": 5, "the rest": 2}, "shares_of_the_lowest_empty_state_percent": {"Hf 5d": 77, "Bi 6p": 14, "S 3p": 4, "the rest": 6}}, "ground_state": {"method": "r²SCAN+rVV10", "program": "our DFT code", "energy_above_hull_meV_per_atom": 134, "magnetic_order": "none"}, "notes_on_the_results": {"notes": ["Part of Bi 6p lies far down, among the s bands, which pull its lower mark down to −12.7 eV, and can pull its centre too, which comes out at −4.84 eV, so neither is given as a value.", "Part of Hf 5d lies far down, among the s bands, which pull its lower mark down to −11.6 eV, and can pull its centre too, which comes out at −3.74 eV, so neither is given as a value."]}, "run_times": {"this_property": ["Our DFT code, r²SCAN+rVV10 single point with density of states (16 atoms, 75 k-points, 720-point k-mesh for the density of states): 44 s on 16 vCPUs (AMD EPYC)."]}}